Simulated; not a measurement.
{"formula": "Mg4P6N12Te", "space_group": "I-43m", "property": "electric field gradients and quadrupole couplings", "method": {"name": "r²SCAN", "program": "dft", "known_error": "In our tests on 74 crystals, 83 quadrupole couplings of various elements lay typically 10% from the measured ones, and within 25% four times in five, though small ones can be far off."}, "notes": ["The gradients are for atoms at rest. Vzz is the tensor's principal value of largest size. A coupling is the size of eQVzz/h, for the isotope's tabulated quadrupole moment Q (Stone, IAEA, INDC(NDS)-0833, 2021).", "Spin–orbit coupling is left out, which can move the gradients at and beside Te. In our tests it moved some heavy elements' by next to nothing, and Bi's in Bi₂Se₃ by over half.", "The remaining notes are on the crystal's structure and ground state.", "The gap in r²SCAN is typically 20 to 30% too narrow, by our tests.", "With spin–orbit coupling a gap in r²SCAN is usually too narrow, so it needn't be nearer the real one than the gap without."], "values": {"sites": {"Mg": {"Vzz_1e21_V_per_m2": 0.41, "asymmetry": 0.0, "isotope": "25Mg", "quadrupole_coupling_size_MHz": 1.95, "highest_NQR_line_MHz": 0.585}, "P": {"Vzz_1e21_V_per_m2": -0.85, "asymmetry": 0.0}, "N": {"Vzz_1e21_V_per_m2": 5.81, "asymmetry": 0.6, "Vzz_axis": "along ⟨110⟩", "isotope": "14N", "quadrupole_coupling_size_MHz": 2.87, "highest_NQR_line_MHz": 2.58}, "Te": {"Vzz_1e21_V_per_m2": 0.0}}}, "structure": {"cell": {"a": 8.411}, "sites": [["Mg", "8c", 0.1874, 0.1874, 0.1874], ["P", "12d", 0.25, 0.5, 0], ["N", "24g", 0.1451, 0.1451, 0.4256], ["Te", "2a", 0, 0, 0]], "relaxed_in": "r²SCAN", "starting_structure": "a guess, made by putting other elements into another crystal's structure, and relaxing or resizing it with learned potentials"}, "ground_state": {"method": "r²SCAN", "program": "dft", "energy_above_hull_meV_per_atom": 0, "magnetic_order": "none"}, "notes_on_the_results": {"notes": ["By Löwdin's projections, N's p orbital along the axis of Vzz holds 1.31 electrons, and the two across it 1.68 each on average. These counts move charge from anions to cations, so they compare only between sites with like neighbours, and to about 0.03 electron. In our tests such counts followed large changes of a gradient, but not always those of about 10%."]}, "run_times": {"this_property": ["r²SCAN single point with electric field gradients (23 atoms, 5×5×5 k-mesh): 12 s on 4 vCPUs (AMD EPYC).", "r²SCAN single point (23 atoms, 5×5×5 k-mesh): 18 s on 4 vCPUs (AMD EPYC).", "Together these used 2.0 vCPU-minutes."]}}